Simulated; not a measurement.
{"formula": "RbK2Au3As2", "space_group": "R-3m", "property": "refractive index and optical absorption", "method": {"name": "r²SCAN+rVV10 by independent particles, moved to HSE06's gap, without excitons, local fields, phonons or spin–orbit coupling", "program": "dft", "known_error": "In our tests on 54 crystals with direct gaps over 1.2 eV, it missed the refractive index measured below the gap by 3% on average, while Abbe numbers were about a quarter too high, and absorption near the edge was often only half the measured."}, "notes": ["If p, d or f levels of Au form a band edge, spin–orbit coupling mixes them, which can shrink the spread between polarisations.", "The onsets share the error of HSE06's gap. In our tests on 150 semiconductors to which it gave 1 to 4 eV, HSE06 missed the measured gap by 0.3 eV on average, and was up to about 1 eV too narrow in ionic ones.", "Coordinates of k are in the reciprocal axes of the conventional cell.", "The remaining notes are on the crystal's structure and ground state.", "The gap in r²SCAN+rVV10 is typically 20 to 30% too narrow, by our tests.", "With spin–orbit coupling a gap in r²SCAN+rVV10 is usually too narrow, so it needn't be nearer the real one than the gap without."], "caution": "Some of these results are doubtful; see the notes after them.", "values": {"refractive_index_at_long_wavelengths": 2.99, "electronic_permittivity": 8.93, "refractive_index_at_589_nm": 3.95, "refractive_index_at_589_nm_by_polarisation": {"across c": 4.24, "along c": 3.34}, "birefringence_at_long_wavelengths": 0.281, "birefringence_at_589_nm": 0.907, "abbe_number": null, "onset_of_direct_absorption_at_1_per_μm_eV": 1.46, "onset_above_band_gap_eV": 0.02, "onset_of_direct_absorption_at_10_per_μm_eV": 2.05, "direct_absorption_at_589_nm_per_μm": 12, "efficiency_of_an_ideal_solar_cell_0.5_μm_thick_by_direct_absorption_percent": 31.6}, "structure": {"cell": {"a": 6.089, "c": 20.375}, "sites": [["Rb", "3a", 0, 0, 0], ["K", "6c", 0, 0, 0.4154], ["Au", "9d", 0.5, 0, 0.5], ["As", "6c", 0, 0, 0.2547]], "relaxed_in": "r²SCAN+rVV10", "starting_structure": "a calculated one, made by putting other elements into a structure from the Materials Project or the Crystallography Open Database and relaxing it with the learned potential PET-OMat"}, "ground_state": {"method": "r²SCAN+rVV10", "program": "dft", "energy_above_hull_meV_per_atom": 0, "magnetic_order": "none"}, "notes_on_the_results": {"notes": ["Every transition is moved up by 0.32 eV, which makes the least direct gap 1.44 eV, as in HSE06. That is also its band gap.", "The transition across r²SCAN+rVV10's least direct gap, at the zone-boundary point k = (0, 0, 1.5), is allowed: its Kane energy 2|p|²/m is 4.03 eV, as a mean over polarisations (6.0 across c and 0.00 along c). That is summed over the 2 transitions within about 0.03 eV of the lowest.", "Some polarisation reaches 1 per μm at 1.45 eV, and at 2.31 eV all of them do, a spread of 0.86 eV. By axis, it is first reached at 1.45 eV across c and 2.31 eV along c.", "Up to 8 eV, the mean ε₂, smoothed by 0.1 eV, has peaks of 14 at 2.8 eV and 11 at 3.8 eV.", "Light of 589 nm lies above the direct gap, so the index there is the real part of a complex one, which we haven't tested and which can change fast with the wavelength. The mean index doesn't rise from 656 nm to 486, where it is 3.68 and 3.66, so it has no Abbe number.", "Sunlight (AM1.5G) offers 31.3 mA/cm² above the band gap of 1.44 eV, of which a film 500 nm thick on a mirror, with no reflection at its front, absorbs 30.1. With only the radiative loss of a perfect absorber with that gap, a film's efficiency would be 31.6%.", "Spin–orbit coupling, which is left out, narrows the least direct gap by 0.27 eV, and may move the onsets by as much."]}, "run_times": {"this_property": ["HSE06 single point with band energies (8 atoms, 108 k-points, bands at 3 k-points): 54 s on 16 vCPUs (Intel Xeon).", "r²SCAN+rVV10 single point with independent-particle optics (8 atoms, 108 k-points, 97 bands, k·p interpolation between the k-points): 42 s on 4 vCPUs (Intel Xeon).", "r²SCAN+rVV10 single point with independent-particle optics (8 atoms, 108 k-points, 1 k-point for the optics, 13 empty bands): 22 s on 4 vCPUs (Intel Xeon).", "Together these used 19 vCPU-minutes."]}}